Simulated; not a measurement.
{"formula": "CmIn", "space_group": "P4/mmm", "property": "Bader charges", "method": {"name": "r²SCAN, with Bader's analysis of the density", "program": "our DFT code", "known_error": "In our tests on over 100 crystals, our DFT code's and VASP's mean charges of an element differed by 0.01 e in the median, and by about 0.3 e at most, in perchlorates, where our DFT code's match a calculation with all the electrons."}, "notes": ["A Bader charge is not an oxidation state: in a salt it's usually smaller, and in an alloy it also counts how the atoms share the space.", "Our own script averages the atoms' charges, and gives any maximum of the density on a bond between two like atoms of a non-metal or metalloid to those atoms.", "Electrons between the atoms, as in an electride, count as an atom's unless the density has a maximum there.", "The values leave out spin–orbit coupling.", "The remaining notes are on the crystal's structure and ground state.", "Nearly all the compounds of Cm from which the hull is built are copies of like elements' compounds, so a missing competing phase is likelier than usual.", "r²SCAN can choose the wrong magnetic order in a metal."], "structure": {"cell": {"a": 3.443, "c": 4.607}, "sites": [["Cm", "1a", 0, 0, 0], ["In", "1d", 0.5, 0.5, 0.5]], "relaxed_in": "r²SCAN", "starting_structure": "a calculated one, made by putting other elements into a structure from the Materials Project or the Crystallography Open Database, with its cell estimated from like compounds, by learned potentials and a fit to DFT's volumes"}, "values": {"mean_charges_e": {"Cm": 0.93, "In": -0.93}, "mean_basin_volumes_Å3": {"Cm": 24.4, "In": 30.2}}, "ground_state": {"method": "r²SCAN", "program": "our DFT code", "energy_above_hull_meV_per_atom": 0, "magnetic_order": "antiferromagnetic"}, "run_times": {"this_property": ["Our DFT code, r²SCAN single point with Bader charges (4 atoms, 1,960 k-points, spin-polarised): 53 s on 4 vCPUs (Intel Xeon)."]}}